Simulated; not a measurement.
{"formula": "RbGa3Cl8", "space_group": "C2/m", "property": "spin–orbit splittings at the band edges", "method": {"name": "r²SCAN with spin–orbit coupling", "program": "dft", "known_error": "In our tests on 11 semiconductors with no atom heavier than tellurium, r²SCAN's split-off energies were typically 5% under the measured ones (in Carrier and Wei, arXiv:cond-mat/0403409), while its gaps are usually too narrow, and its spin splittings have had only one test against measurement (Sakano et al., arXiv:1205.3005)."}, "notes": ["The bands, and so the gap, were made self-consistent with spin–orbit coupling, with no atom moved.", "The crystal has an inversion, which with time reversal keeps every level twofold, so no band's spins are split.", "Coordinates of k are in the reciprocal axes of the conventional cell.", "The remaining notes are on the crystal's structure and ground state.", "The gap of a halide in r²SCAN+rVV10 is typically 25 to 35% too narrow, by our tests."], "caution": "The crystal's structure or ground state is in some doubt; see the notes after the results.", "structure": {"cell": {"a": 9.902, "b": 7.125, "c": 10.169, "beta": 93.58}, "sites": [["Rb", "2a", 0, 0, 0], ["Ga", "2c", 0, 0, 0.5], ["Ga", "4i", 0.4324, 0, 0.7371], ["Cl", "4i", 0.3082, 0, 0.5532], ["Cl", "4i", 0.3288, 0, 0.9205], ["Cl", "8j", 0.0624, 0.2509, 0.7392]], "relaxed_in": "r²SCAN+rVV10", "starting_structure": "a calculated one from the Alexandria database"}, "values": {"r²SCAN_gap_without_the_coupling_eV": 4.38, "r²SCAN_gap_with_the_coupling_eV": 4.37, "valence_top_at": "near k = (0.33, 0.44, 0)", "conduction_bottom_at": "near k = (0.35, 0.01, −0.1)", "valence_spin_splitting_meV": 0, "valence_spin_splitting_coefficient_α_eV_Å": 0, "conduction_spin_splitting_meV": 0, "conduction_spin_splitting_coefficient_α_eV_Å": 0}, "ground_state": {"method": "r²SCAN+rVV10", "program": "dft", "energy_above_hull_meV_per_atom": 44, "magnetic_order": "none"}, "notes_on_the_results": {"notes": ["Without the coupling, neither edge is a threefold level that lies clear of the other bands, so no split-off energy is given.", "The remaining notes are on the crystal's structure and ground state.", "The crystal's relaxation moved far from the starting structure."]}, "run_times": {"this_property": ["r²SCAN single point, 2 runs (12 atoms): 13 s (30 k-points) and 23 s (108 k-points) on 4 vCPUs (Intel Xeon).", "r²SCAN single point with band energies (12 atoms, 30 k-points, bands at 73 k-points): 19 s on 16 vCPUs (Intel Xeon).", "r²SCAN single point with band energies (12 atoms, 30 k-points, bands at 41 k-points): 33 s on 4 vCPUs (Intel Xeon).", "r²SCAN+SOC single point with band energies (12 atoms, 30 k-points, with a search for the band edges over many further k-points): 12 s on 16 vCPUs (AMD EPYC).", "Together these used 13 vCPU-minutes."]}}